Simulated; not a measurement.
{"formula": "Sr7GeN6", "space_group": "Pbcn", "property": "point defect", "of": {"defect": "interstitial N"}, "method": {"name": "r²SCAN supercell at one k-point, searched from several starting structures in PBEsol, relaxed in VASP, given its energies by single points in our DFT code, corrected for its size, and set against HSE06's band edges", "program": "VASP 6.6.1 for the supercells' structures, with our DFT code for their energies, our DFT code for the band edges and the permittivity, and pydefect 0.10.1 for the correction", "known_error": "This sort of defect wasn't checked systematically, but donors' levels deeper than 0.1 eV were 0.4 eV from measured ones on average, and anion vacancies' 0.6 eV; formation energies were 0.5 eV off for Schottky and Frenkel pairs, nearly all in halides, and a like calculation of neutral oxygen vacancies was 0.8 eV off. All those tests but the oxygen vacancies' had VASP's energies for the supercells, and not our DFT code's. The cells weren't relaxed again in our DFT code, which would usually change the energies only slightly. A capture's relaxation and emission peak are more sensitive to that."}, "notes": ["Charges from +3 to −3 were calculated, in a supercell of 112 atoms whose images lie 13.1 Å apart. There, at one mean-value k-point, away from Γ, VASP relaxed 25 defect structures with PBEsol, and then, with r²SCAN, the best at each charge that the defect held. A relaxation stops, often at its first step in the second functional, once it is predicted to gain under 4 meV more in the first or 8 meV in the second, and that gain is counted. One that runs out of steps may have up to 50 meV left. The size correction (after Kumagai and Oba) uses a static permittivity of 17 to 20 by axis.", "Aligned by the mean electrostatic potential, HSE06's valence-band top lies 0.53 eV below r²SCAN's, and its conduction-band bottom 0.03 eV below r²SCAN's, whose gap is 1.65 eV with the supercell's settings. Unless it is said below, a deep level stays put while those edges move, so its depth changes by that edge's shift.", "The remaining notes are on the crystal's structure and ground state.", "The gap in r²SCAN is typically 20 to 30% too narrow, by our tests."], "caution": "Some of these results are doubtful; see the notes after them.", "structure": {"cell": {"a": 11.555, "b": 6.565, "c": 13.832}, "sites": [["Sr", "4c", 0, 0.0624, 0.25], ["Sr", "8d", 0.0383, 0.2367, 0.5211], ["Sr", "8d", 0.205, 0.3914, 0.1228], ["Sr", "8d", 0.2253, 0.3555, 0.8741], ["Ge", "4c", 0, 0.5725, 0.25], ["N", "8d", 0.0448, 0.4043, 0.3559], ["N", "8d", 0.1264, 0.2572, 0.7091], ["N", "8d", 0.1661, 0.0945, 0.9975]], "relaxed_in": "r²SCAN", "starting_structure": "a measured one from the Crystallography Open Database"}, "values": {"host_band_gap_eV": 2.15, "stable_charges": [3, 1, 0], "further_charges_may_be_stable": true, "transition_levels": [{"charges": "+3/+1", "above_valence_band_eV": 0.12, "below_conduction_band_eV": 2.03}, {"charges": "+1/0", "above_valence_band_eV": 1.37, "below_conduction_band_eV": 0.78}], "formation_energy_with_fermi_level_at_valence_band_top_eV": {"+3": -0.54, "+2": -0.14, "+1": -0.3, "0": 1.07, "-1": 3.32}, "formation_energy_with_fermi_level_in_mid_gap_eV": 0.77, "growth_for_these_energies": {"chemical_potentials_from_elements_at_0_K_eV": {"N": -0.97}, "in_equilibrium_with": ["solid Sr₂N from the Materials Project", "solid Sr₃GeN₃ from OQMD"]}, "unpaired_electrons": {"+3": 0, "+1": 2, "0": 1}, "capture_of_a_carrier": {"charge_before": 0, "captures": "hole", "zero_phonon_line_eV": 1.37, "relaxation_energy_eV": null, "mean_phonon_energy_meV": null, "huang_rhys_factor": null, "classical_barrier_to_nonradiative_capture_eV": null, "emission_peak_if_radiative_eV": null, "emission_width_at_300_K_eV": null}}, "ground_state": {"method": "r²SCAN", "program": "our DFT code", "energy_above_hull_meV_per_atom": 0, "magnetic_order": "none"}, "notes_on_the_results": {"notes": ["The formation energies and levels are from single points in our DFT code with r²SCAN, at the same k-point, on the structures that VASP relaxed: the perfect cell's and the defect's at charges of +3, +2, +1, 0, −1, −2 and −3, and also as the trapped electron distorts it. The elements' energies are our DFT code's too, as the chemical potentials are. The structures, the spins, the orbitals that decide which states count and the relaxation that follows a capture are VASP's. So are r²SCAN's own gap and band edges above, and the energy by which the perfect crystal traps a carrier, which therefore compares only roughly with the energies here.", "The level (+3/+1) takes more than one electron at once (negative U), and there the charge +2 lies 0.28 eV higher. No negative state was found to be stable in the gap (though the crossing (0/−1) lies only 0.10 eV inside the conduction band).", "At a charge of 0, with one unpaired electron and 84% of the atoms' spin on two N, it has 1 N at 1.37 Å. At a charge of +1, with two unpaired electrons and 82% of the atoms' spin on two N, it has 1 N at 1.30 Å. At a charge of +3, it has 2 N at 1.34 Å, and one N atom has moved 1.1 Å towards it.", "At a charge of −1 it or the atoms near it can rearrange, but the best such structure that was found misses being stable by 0.10 eV where it comes nearest: it has 1 N at 1.48 Å.", "By these energies the crystal can't form from N₂ at 1000 K and 1 bar (−1.03 eV for N), so the growth that needs the least of that gas is taken, whether or not it is the best. From its element at 0 K, whatever else that would form, it costs 0.97 eV less.", "At a charge of 0 the defect can capture a hole from the valence-band top, which frees 1.37 eV. The energy that the atoms then give to phonons is uncertain, since before they move the captured carrier may lie partly in a band, so it isn't given, and nor is what follows from it. Any error in HSE06's gap passes into these energies. The hole is taken from its band's edge, though by this method it first traps itself in this crystal, by perhaps 0.23 eV, which would lower the zero-phonon line by as much.", "That near the valence-band top, and at so high a charge, (+3/+1) may not lie in the gap at all, given the error of the correction for the cell's size. The search stops at a charge of +3, though the defect has more electrons to lose. So a level may be missing, and the formation energy too high where the Fermi level is low.", "With the Fermi level at the valence-band top, the formation energy is 6.82 eV at a charge of −2 and 9.30 eV at −3. By these runs those charges are never stable, and in a larger cell the defect may not keep them.", "With the Fermi level less than 0.30 eV above the valence-band top its energy is below zero, so it would form until it had pushed the Fermi level back.", "The level (+3/+1) lies inside r²SCAN's own valence band, and would leave the gap if it moved with that edge to HSE06's. By this method, the last hole at a charge of +3 is bound hardly more deeply, if at all, than one that traps itself in the perfect crystal, which gains perhaps 0.23 eV with its self-interaction avoided. So it may belong or pass to the host, and that charge may not be stable. Each charge's spin was chosen at a k-point that splits degenerate levels, and in PBEsol unless another came close there, so a higher one may be the true one. Only its likeliest places were calculated, so a lower one may have been missed. Only the nearest neighbours are listed, so longer bonds may be left out."]}, "run_times": {"this_property": ["Our DFT code, r²SCAN single point (56 atoms, 8 k-points): 30 s on 4 vCPUs (AMD EPYC).", "Our DFT code, HSE06 single point with band energies (56 atoms, 6 k-points, bands at 1 k-point): 3.9 min on 32 vCPUs (AMD EPYC).", "Our DFT code, r²SCAN single point with band energies (56 atoms, 45 k-points, bands at 4 k-points): 21 s on 16 vCPUs (AMD EPYC).", "Our DFT code, r²SCAN DFPT Γ-point phonons, permittivity and Born charges with their ground state (56 atoms, 16 k-points, further k-points of its own for the field's response): 6.5 min on 16 vCPUs (AMD EPYC).", "pydefect, finite-size charge corrections, 37 runs: 2 to 8 s each on 4 vCPUs, summing to 98 s.", "Our DFT code, r²SCAN single point, 9 runs (1 k-point): from 63 s (113 atoms, charged cell) to 4.3 min (113 atoms, spin-polarised) on 4 vCPUs (Intel Xeon), summing to 20 min.", "Our DFT code, r²SCAN single point with band energies (56 atoms, 45 k-points, bands at 12 k-points): 2.5 min on 4 vCPUs (Intel Xeon).", "Its runs, timed or not, include those on the perfect crystal, and any on an element, but not those behind its hull of competing phases."]}}